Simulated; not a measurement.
{"formula": "LiYF4", "space_group": "I4_1/a", "property": "the electronic and static permittivities, Born charges and optical vibrations at Γ", "method": {"name": "the dielectric response, starting from the crystal as relaxed in B3LYP", "program": "our DFT code", "run_in": "B3LYP", "as_run": ["Our DFT code calculated the response to a field and the vibrations at Γ by perturbation theory in B3LYP, for the relaxed crystal. The force constants come from a coarser k-mesh than usual, and are corrected by the change that r²SCAN shows between the two."], "by_quantity": ["birefringence: B3LYP, of the electrons alone, at long wavelengths; in size", "refractive index: B3LYP, of the electrons alone, at long wavelengths"], "in_general": "Perturbation theory gives the electronic permittivity and, except in most magnets, the Born charges. Where it can't take the ground state's functional, another stands in. Harmonic vibrations give the ions' part. Against measurements, r²SCAN's electronic permittivity was typically 5% off (HSE06's 2%), at worst 31% high or 66% low, and the top frequency 3%. Across 120 crystals, r²SCAN's static permittivity was typically 4% off below 20, and 21% above. Our DFT code gives the electrons' response and force constants. A repeat uses VASP. Our own scripts take slopes where runs give only forces or Berry phases, impose symmetry and sum rules, find the modes, and apply Gonze and Lee's formulas."}, "notes": ["Our DFT code calculated the response to a field and the vibrations at Γ by perturbation theory in B3LYP, for the relaxed crystal. The force constants come from a coarser k-mesh than usual, and are corrected by the change that r²SCAN shows between the two."], "values": {"electronic_permittivity": 2.17, "static_permittivity": 7.7, "refractive_index": 1.472, "birefringence": 0.026, "lowest_optical_vibration_at_Γ_in_cm⁻¹": 150, "highest_vibration_at_Γ_without_the_longitudinal_shift_in_cm⁻¹": 442, "highest_vibration_at_Γ_with_the_longitudinal_shift_in_cm⁻¹": 567}, "structure": {"origin_choice": 2, "cell": {"a": 5.201, "c": 10.817}, "sites": [["Li", "4a", 0, 0.25, 0.125], ["Y", "4b", 0, 0.25, 0.625], ["F", "16f", 0.1632, 0.0319, 0.7948]], "relaxed_in": "B3LYP", "starting_structure": "a measured one from the Crystallography Open Database"}, "notes_on_the_results": {"notes": ["Electronic permittivity ε∞, with the ions held: 2.14 in the plane of a and b and 2.22 along c, with a mean of 2.17. Well below the gap and above the vibrations, the mean gives a refractive index of 1.472, and the birefringence is 0.026, with the higher index for a field along c.", "Born charges in e, as means over directions: Li +1.10, Y +3.53, F −1.16 (principal values −1.54, −1.16 and −0.76).", "Static permittivity, with the ions free and the cell held: 7.61 in the plane of a and b and 7.94 along c, with a mean of 7.72. Of the 5.56 that the ions add to the mean, 1.57 comes from the vibration at 150 cm⁻¹ (kinetic energy 88% F), 0.77 from that at 316 cm⁻¹ (79% F and 21% Y) and 0.74 from that at 209 cm⁻¹ (84% F). The polar vibrations' mean frequency, weighted by what each adds and taken over inverse squares, is 214 cm⁻¹.", "Optical vibrations at Γ, without the longitudinal shift, run from 150 to 442 cm⁻¹, and number 33. The lowest one's kinetic energy is 88% F, and the highest one's 66% Li and 34% F. With the field that a long polar wave brings, the highest frequency in any direction is 567 cm⁻¹, and that vibration's kinetic energy is 52% Li, 38% F and 10% Y."]}, "run_times": {"this_calculation": ["Our DFT code, B3LYP DFPT Γ-point phonons with their ground state (12 atoms, 32 k-points): 4.9 min on 16 vCPUs (Intel Xeon).", "Our DFT code, r²SCAN DFPT Γ-point phonons with their ground state, 2 runs (12 atoms): 46 s (32 k-points) and 74 s (75 k-points) on 16 vCPUs.", "Our DFT code, B3LYP single point (12 atoms, 16 k-points): 6 s on 16 vCPUs (AMD EPYC).", "Our DFT code, B3LYP DFPT permittivity and Born charges with their ground state (12 atoms, 16 k-points): 50 s on 16 vCPUs (AMD EPYC).", "Together these used 2.1 vCPU-hours."]}}